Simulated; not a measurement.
{"formula": "Fe2Pd8Pt", "space_group": "Immm", "property": "magnetic ground state among collinear orders", "method": {"name": "r²SCAN", "program": "dft", "known_error": "On metals of V to Ni other than oxides and halides in our tests, it told rightly whether a magnet has a net moment or is an antiferromagnet in 82 of 96, made strong magnets' net moments 14% too large on average, and gave moments to 13 of 22 that have no magnetic order. Its competing phases and elements may have used any of our builds. Put on one zero, their energies agreed within 0.13 meV per atom in nine of ten, but about one magnetic run in fifty ended in another state."}, "notes": ["The moments are spins alone, and a site's is that within a sphere whose radius is about 0.4 of its atom's shortest bond.", "A label such as Pd1 counts that element's sites, in the structure's order.", "The values with spin–orbit coupling rest on a further run, with no atom moved and the spins started along c. All the others leave it out.", "Moments that are too large can reverse the polarisation's sign, as they do in iron.", "r²SCAN puts the magnetic metals Cr, Fe and Co too low in energy beside many of their compounds, so one that has been made can seem unstable, most of all where that element is among its competing phases.", "In our tests r²SCAN made most magnetic metals' net moments too large, a few by over half. A weak moment can be several times too large, and even a large one may not be real."], "caution": "Some of these results are doubtful; see the notes after them.", "values": {"magnetic_order": "ferromagnetic", "kind_of_order_is_decided_in_this_method": true, "net_moment_μB_per_formula_unit": 9.62, "magnetisation_T": 0.68, "site_moments_μB": {"Fe": 3.55, "Pd1": 0.31, "Pd2": 0.22, "Pd3": 0.35, "Pt": 0.29}, "spin_polarisation_at_fermi_level_percent": -44, "with_spin_orbit": {"sizes_of_spin_moments_μB": {"Fe": 3.55, "Pd": {"from": 0.2, "to": 0.34}, "Pt": 0.26}, "net_spin_moment_μB_per_formula_unit": 9.5}, "without_it_on_the_same_k_points": {"sizes_of_spin_moments_μB": {"Fe": 3.55, "Pd": {"from": 0.22, "to": 0.35}, "Pt": 0.29}, "net_spin_moment_μB_per_formula_unit": 9.63}, "list_of_orders": [{"order": "parallel spins", "energy_meV_per_magnetic_atom": 0}, {"order": "spins opposed in none of the Fe–Fe pairs at 4.03 Å, none at 4.23 Å, all at 4.55 Å and none at 6.92 Å", "energy_meV_per_magnetic_atom": 23}, {"order": "spins opposed in none of the Fe–Fe pairs at 4.03 Å, half at 4.23 Å, none at 4.55 Å and all at 6.92 Å", "energy_meV_per_magnetic_atom": 36}, {"order": "spins opposed in none of the Fe–Fe pairs at 4.03 Å, half at 4.23 Å, all at 4.55 Å and all at 6.92 Å", "energy_meV_per_magnetic_atom": 50}, {"order": "spins opposed in all of the Fe–Fe pairs at 4.03 Å, half at 4.23 Å, none at 4.55 Å and none at 6.92 Å", "energy_meV_per_magnetic_atom": 74}]}, "structure": {"cell": {"a": 4.035, "b": 6.92, "c": 11.85}, "sites": [["Fe", "4i", 0, 0, 0.192], ["Pd", "4g", 0, 0.1964, 0], ["Pd", "4j", 0.5, 0, 0.345], ["Pd", "8l", 0, 0.28, 0.3417], ["Pt", "2c", 0.5, 0.5, 0]], "relaxed_in": "r²SCAN", "starting_structure": "a calculated one from the Alexandria database"}, "ground_state": {"method": "r²SCAN", "program": "dft", "energy_above_hull_meV_per_atom": 84}, "notes_on_the_results": {"notes": ["By their coarse meshes of k-points, the list's energies can be several meV off.", "The polarisation is averaged over about 0.1 eV, and is negative since it favours the minority spin.", "This is the lowest state found from 12 collinear starts. The list's distances and energies, per Fe, are from rougher runs with fewer k-points, on the structure relaxed from parallel spins. With the full k-points, and relaxed only where that promised a gain, the best other state lies 25 meV per Fe higher. The list leaves out further states, from +65 up."]}}